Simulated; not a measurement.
{"formula": "Hg4SeS3", "space_group": "Pmn2_1", "property": "Seebeck coefficient against doping and temperature", "of": {"carriers": "holes"}, "method": {"name": "Boltzmann equation at a constant relaxation time, on HSE06's bands with spin–orbit coupling, as our own script fitted them to its levels and r²SCAN's", "program": "The DFT code and BoltzTraP2 26.3.1", "known_error": "In our tests on five undoped semimetals at 300 K, it had the wrong sign in two, and missed the measured coefficients by 8 to 79 μV/K, while it gave another, Fe₂VAl, a false gap of about 1 eV. In later tests with the DFT code on ScAs and WSi₂, whose bands overlap by over 1 eV, it had the right signs, and missed their small coefficients by up to 7 μV/K. In our tests on 16 doped crystals with gaps under 1 eV in r²SCAN, it missed 66 measured coefficients by 20 μV/K in the median, and nine in ten by under 70."}, "notes": ["BoltzTraP2 interpolated the bands from 131 k-points that symmetry leaves distinct, and misses further points near the edges by about 3 meV.", "The undoped values hang on the gap, and the coefficient above all on the assumption that electrons and holes have the same relaxation time. At 300 K they hold only for a perfect crystal, since a real one's defects can outnumber so few carriers.", "Each mass is that of one parabolic band with as many holes and the same conductivity or Seebeck coefficient. Those are of the holes alone, and count the undoped crystal's own among them.", "The values without an axis are for grains of all orientations side by side.", "While one sign of carrier conducts, the coefficient depends on how the relaxation time changes with energy, and not on its length. The second set of values has scattering in proportion to the density of states, which in doped crystals missed measurements by more, nearly always falling short, and sometimes had the wrong sign.", "The highest power factor is sought among the dopings of 10¹⁷ to 10²¹ per cm³ that give the coefficient the carriers' own sign, and leave the Fermi level within 0.5 eV of the gap.", "Doping only moves the Fermi level in the static crystal's bands, which is crude at 10²¹ per cm³. Phonon drag and polarons are left out, and whether the crystal can be so doped or so heated isn't calculated."], "caution": "Some of these results are doubtful; see the notes after them.", "structure": {"cell": {"a": 8.417, "b": 7.297, "c": 6.884}, "sites": [["Hg", "2a", 0, 0.1611, 0], ["Hg", "2a", 0, 0.8212, 0.4847], ["Hg", "4b", 0.2442, 0.6625, 0.9818], ["Se", "2a", 0, 0.1648, 0.6124], ["S", "2a", 0, 0.8288, 0.1124], ["S", "4b", 0.2486, 0.3342, 0.1105]], "relaxed_in": "r²SCAN+rVV10", "starting_structure": "a calculated one from the Alexandria database"}, "values": {"seebeck_coefficient_microvolt_per_K": null}, "ground_state": {"method": "r²SCAN+rVV10", "program": "dft", "energy_above_hull_meV_per_atom": 42, "magnetic_order": "none"}, "notes_on_the_results": {"notes": ["The fit to HSE06's levels misses by more than our check allows. So the figures are only a guide, and aren't counted as this crystal's values.", "The bands are r²SCAN's, corrected by a fit to HSE06's own levels at 59 k-points. Near the edges the fit misses a point that is left out of it by about 41 meV, on average.", "The bands have a gap of 0.31 eV, against next to no gap or overlap in r²SCAN with spin–orbit coupling. HSE06 was made self-consistent on a thin k-mesh, which can widen a narrow gap by about 0.05 eV.", "Within 0.3 eV of their top, the valence bands have maxima at a point near k = (0, 0, 0.03) (one valley), at a point near k = (0, 0, 0.03) (2 valleys, 0.02 eV lower) and at Γ (one valley, 0.11 eV lower). Here k is in the reciprocal axes of the conventional cell. Near the valence band's top the fit misses one of HSE06's own levels by 46 meV, so a valley there may be only the fit's, and the holes' masses and coefficients may be well off. Valleys with a barrier of under 15 meV between them count as one.", "If the real crystal has a gap, even HSE06 may leave it too narrow or closed, since the structure was relaxed without one, which can move the bonds that set it.", "The undoped crystal's own electrons and holes change the coefficient by 10 μV/K or more up to 10¹⁹ per cm³ at 600 K and up to 10¹⁹ at 900 K, and the second set's often at heavier doping and lower temperature too. Those values, of which some even have their sign reversed, hang on the gap, and on giving electrons and holes the same relaxation time.", "The remaining notes are on the crystal's structure and ground state.", "The ground state's bands, in r²SCAN+rVV10, touch or overlap only slightly, and that functional can close a real gap."]}, "run_times": {"this_property": ["r²SCAN single point (16 atoms, 24 k-points): 17 s on 4 vCPUs (Intel Xeon 6975P-C).", "r²SCAN single point (16 atoms, 200 k-points): 26 s on 16 vCPUs (AMD EPYC).", "r²SCAN single point with band energies, 3 runs (16 atoms, 120 k-points): from 16 s (bands at 7 k-points) to 59 s (bands at 330 k-points) on 16 vCPUs (AMD EPYC), summing to 1.9 min.", "r²SCAN single point with band energies (16 atoms, 120 k-points, bands at 4 k-points): 56 s on 4 vCPUs (AMD EPYC).", "r²SCAN+SOC single point with band energies, 5 runs (16 atoms, 120 k-points): from 54 s (bands at 5 k-points) to 1.8 min (bands at 67 k-points) on 16 vCPUs (AMD EPYC), summing to 6.5 min.", "Gaussian-process model of a hybrid's correction to the bands, 5 runs: 1 to 3 s each on 4 vCPUs (AMD EPYC), summing to 9 s.", "HSE06+SOC single point with band energies, 8 runs (16 atoms, 8 k-points, light settings): from 1.8 min (bands at 6 k-points) to 3.0 min (bands at 9 k-points) on 32 vCPUs (AMD EPYC), summing to 17 min.", "BoltzTraP2, band interpolation and Boltzmann transport (16 atoms, 16 bands, 131 irreducible k-points): 6 s on 4 vCPUs (AMD EPYC).", "BoltzTraP2, band interpolation and search for valleys (16 atoms, 16 bands, 131 irreducible k-points): 4 s on 4 vCPUs (AMD EPYC).", "Together these used 12 vCPU-hours."]}}